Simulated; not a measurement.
{"formula": "RbPa3S6", "space_group": "P2_1/m", "property": "relaxed structure and formation energy", "method": {"name": "r²SCAN+rVV10", "program": "dft", "known_error": "On compounds of Pa to Cm in our tests, with or without rVV10, it missed over 50 measured formation enthalpies by 0.07 to 0.08 eV per atom and 147 volumes by 2.2% on average. Its competing phases and elements may have used any of our builds. Put on one zero, their energies agreed within 0.13 meV per atom in nine of ten, but about one magnetic run in fifty ended in another state."}, "notes": ["The values with spin–orbit coupling rest on a further run, with no atom moved and the spins started along c. All the others leave it out. With Pa to Cm we haven't tested the coupling's effect on the formation energy against measurement, and it can differ much between functionals and between programs.", "The hull is built from a list of measured and predicted phases of these elements, in the same method. Most of those were relaxed by a learned potential and then loosely by DFT, which in a few left the potential's cell as it was.", "In our tests the cohesive energies of Th to Cm missed by up to 1 eV per atom.", "The states at the Fermi level are averaged over about 0.1 eV.", "A label such as Pa1 counts that element's sites, in the structure's order.", "The formation energy is relative to bcc Rb, tetragonal Pa and orthorhombic S₈.", "Our list of phases has no other structure of this formula, so none was compared.", "Few compounds of Pa have been made, so a missing competing phase is likelier than usual.", "A partly filled 5f shell has several states in r²SCAN, and a calculation can end in one that is up to 0.1 eV per atom above the lowest, with another gap and another ranking of the magnetic orders.", "The moments on protactinium are the spins alone, without the orbital moment, which opposes the spin and is usually as large or larger. The real moments on protactinium, and their order, may be quite different, or they may vanish.", "Protactinium has no stable isotope, so this crystal is radioactive.", "r²SCAN puts the filled 5f levels of protactinium too high and the empty ones too low, which can close a gap, and then makes its magnetic order unreliable.", "r²SCAN+rVV10 can give a metal moments that are too large, or that the real one lacks, and can choose the wrong order."], "structure": {"cell": {"a": 11.401, "b": 4.087, "c": 11.607, "beta": 107.7}, "sites": [["Rb", "2e", 0.0823, 0.25, 0.1906], ["Pa", "2e", 0.1633, 0.25, 0.5739], ["Pa", "2e", 0.4988, 0.25, 0.335], ["Pa", "2e", 0.6803, 0.25, 0.0113], ["S", "2e", 0.1561, 0.25, 0.9384], ["S", "2e", 0.3737, 0.25, 0.5089], ["S", "2e", 0.4735, 0.25, 0.0922], ["S", "2e", 0.6701, 0.25, 0.7667], ["S", "2e", 0.734, 0.25, 0.2743], ["S", "2e", 0.9274, 0.25, 0.5896]], "relaxed_in": "r²SCAN+rVV10", "before_relaxation": {"source": "a calculated one from the Alexandria database", "space_group": "P2_1/m", "cell": {"a": 11.446, "b": 4.122, "c": 11.692, "beta": 108.34}, "sites": [["Rb", "2e", 0.0837, 0.25, 0.1916], ["Pa", "2e", 0.1654, 0.25, 0.5729], ["Pa", "2e", 0.5022, 0.25, 0.336], ["Pa", "2e", 0.6763, 0.25, 0.01], ["S", "2e", 0.1615, 0.25, 0.9421], ["S", "2e", 0.3737, 0.25, 0.5065], ["S", "2e", 0.475, 0.25, 0.0935], ["S", "2e", 0.6643, 0.25, 0.7664], ["S", "2e", 0.7358, 0.25, 0.2758], ["S", "2e", 0.9292, 0.25, 0.5871]]}}, "values": {"formation_energy_eV_per_atom": -1.83, "energy_above_hull_meV_per_atom": 66, "cohesive_energy_eV_per_atom": 5.82, "band_gap_eV": 0.0, "states_at_fermi_level_per_eV_per_atom": 0.57, "unenhanced_sommerfeld_coefficient_mJ_per_K2_per_mol_of_atoms": 1.35, "density_g_per_cm3": 6.26, "volume_Å3_per_atom": 25.76, "magnetic_order": "ferromagnetic", "kind_of_order_is_decided_in_this_method": true, "net_moment_μB_per_formula_unit": 4.0, "formation_energy_with_spin_orbit_eV_per_atom": -1.832, "band_gap_with_spin_orbit_eV": 0.0, "states_at_fermi_level_with_spin_orbit_per_eV_per_atom": 0.68, "dimensions_of_bonding": 3, "is_polar": false, "nearest_neighbours_Å": {"Pa–S": 2.71, "Rb–S": 3.28}, "neighbours": {"Rb": "7 S at 3.28 to 3.40 Å", "Pa1": "6 S (3 at 2.72, 1 at 2.75 and 2 at 2.77 Å) [PaS₆ octahedron, angles 83 to 101°]", "Pa2": "7 S at 2.74 to 2.97 Å", "Pa3": "7 S at 2.71 to 2.93 Å", "S1": "2 Pa at 2.71 Å (98° apart) and 3 Rb (1 at 3.28 and 2 at 3.37 Å)", "S2": "4 Pa (1 at 2.72, 1 at 2.80 and 2 at 2.82 Å)", "S3": "4 Pa (2 at 2.72, 1 at 2.74 and 1 at 2.79 Å)", "S4": "3 Pa at 2.81 Å and 2 Rb at 3.40 Å", "S5": "4 Pa (2 at 2.72, 1 at 2.93 and 1 at 2.97 Å)", "S6": "3 Pa (1 at 2.75 and 2 at 2.77 Å) and 2 Rb at 3.30 Å"}, "lowest_mixture_of_other_formulas": [{"formula": "Pa7S12", "space_group": "P-6", "share_of_atoms": 0.475, "formation_energy_eV_per_atom": -1.94, "structure_is_by_analogy": true}, {"formula": "Rb2Pa2S5", "space_group": "Cmce", "share_of_atoms": 0.45, "formation_energy_eV_per_atom": -1.844, "structure_is_from": "Alexandria"}, {"formula": "PaS2", "space_group": "P-62m", "share_of_atoms": 0.075, "formation_energy_eV_per_atom": -1.935, "structure_is_by_analogy": true}], "energy_above_that_mixture_meV_per_atom": 66}, "notes_on_the_results": {"notes": ["DFT reaches this structure both by itself and after a learned potential has taken the relaxation's first steps. No distortion of lower symmetry was looked for, except any that an order of spins or orbitals brings, so the crystal may be unstable against one.", "Through its 6 S, Pa1 shares edges with 6 Pa, and corners with 3 Pa (Pa–S–Pa 126 to 152°). Through its 7 S, Pa2 shares edges with 9 Pa, and a corner with 1 Pa. Through its 7 S, Pa3 shares edges with 7 Pa, and corners with 2 Pa. That count leaves out Rb."]}, "run_times": {"relaxation_and_ground_state": ["The learned potential PET-MAD, first guess at the structure, which DFT may not use (20 atoms): 14 s on 4 vCPUs (AMD EPYC).", "r²SCAN+rVV10 single point, 50 runs: from 8 s (20 atoms, 70 k-points, light settings) to 16 min (80 atoms, 72 k-points, spin-polarised) on 16 vCPUs, summing to 62 min.", "r²SCAN+rVV10 relaxation, 6 runs (spin-polarised): from 42 s (20 atoms, 36 k-points, 4 steps) to 18 min (80 atoms, 3×3×3 k-mesh, 9 steps) on 16 vCPUs (Intel Xeon), summing to 33 min.", "r²SCAN+rVV10 single point with band energies, 3 runs (20 atoms, 288 k-points, spin-polarised): from 98 s (bands at 33 k-points) to 2.2 min (bands at 153 k-points) on 16 vCPUs (Intel Xeon), summing to 5.6 min.", "r²SCAN+rVV10 single point with density of states (20 atoms, 48 k-points, 384-point k-mesh for the density of states, spin-polarised): 57 s on 16 vCPUs (Intel Xeon).", "r²SCAN+rVV10+SOC single point with density of states (20 atoms, 48 k-points, 384-point k-mesh for the density of states): 2.7 min on 16 vCPUs (Intel Xeon).", "Together these used 28 vCPU-hours."]}}